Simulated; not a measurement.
{"formula": "BaMn3(CO3)4", "space_group": "R32", "property": "electronic permittivity and Born charges", "method": {"name": "HSE06 perturbation theory, with the ions held, on the structure from r²SCAN+U (U = 1.7 eV on Mn), in its magnetic order and averaged over that order's domains", "program": "dft", "known_error": "In our tests of HSE06 on 15 magnetic insulators, beside four in which it gave no value or didn't finish, the electronic permittivity was typically 6% from the measured one, and no crystal's mean error was much over 10%, except in two compounds of Eu, whose values were 20 and 51% too high."}, "notes": ["The indices and the reflectance, at normal incidence, hold well below the gap and above the vibrations, and the polarisability is by Clausius and Mossotti's relation. A single permittivity is a mean over directions, and the single index and the reflectance follow from the mean electronic permittivity. The principal indices are listed lowest first, and the birefringence is their spread.", "Tensors have x along a and y in the plane of a and b, and a Born tensor is that of the atom at its site's listed position, with a row for each direction of the field. An element's sites are numbered in the structure's order.", "The remaining notes are on the crystal's structure and ground state.", "In our tests on oxides of divalent Mn or Ni, the gap in r²SCAN with a U was mostly too narrow, by up to 1.8 eV.", "r²SCAN+U can choose the wrong magnetic order, or give one to a crystal that really has none."], "caution": "Some of these results are doubtful; see the notes after them.", "values": {"electronic_permittivity": 2.89, "refractive_index": 1.7, "principal_refractive_indices": [1.578, 1.758, 1.758], "birefringence": 0.18, "reflectance_below_the_gap": 0.067, "electronic_polarisability_Å3_per_formula_unit": 21.8, "electronic_permittivity_tensor": [[3.09, 0, 0], [0, 3.09, 0], [0, 0, 2.49]], "born_charges_e": [{"site": "Ba", "mean": 2.68, "tensor": [[2.66, 0, 0], [0, 2.66, 0], [0, 0, 2.72]]}, {"site": "Mn", "mean": 2.57, "tensor": [[2.65, 0, 0], [0, 2.6, -0.02], [0, 0.05, 2.47]]}, {"site": "C1", "mean": 2.44, "tensor": [[3.52, 0, 0], [0, 3.52, 0], [0, 0, 0.28]]}, {"site": "C2", "mean": 2.36, "tensor": [[3.29, 0, 0], [0, 3.37, 0.51], [0, 0.46, 0.43]]}, {"site": "O1", "mean": -1.69, "tensor": [[-2.81, 0, 0], [0, -1.28, -0.18], [0, -0.15, -0.98]]}, {"site": "O2", "mean": -1.68, "tensor": [[-2.93, 0, 0], [0, -1.16, -0.28], [0, -0.19, -0.95]]}, {"site": "O3", "mean": -1.64, "tensor": [[-2.7, 0.01, -0.31], [0, -1.23, -0.27], [-0.31, -0.26, -0.98]]}]}, "structure": {"cell": {"a": 9.888, "c": 8.388}, "sites": [["Ba", "3a", 0, 0, 0], ["Mn", "9d", 0.5433, 0, 0], ["C", "3b", 0, 0, 0.5], ["C", "9e", 0.4539, 0, 0.5], ["O", "9e", 0.5857, 0, 0.5], ["O", "9e", 0.8693, 0, 0.5], ["O", "18f", 0.0059, 0.2116, 0.1933]], "relaxed_in": "r²SCAN+U (U = 1.7 eV on Mn)", "starting_structure": "a calculated one from the Alexandria database"}, "ground_state": {"method": "r²SCAN+U", "program": "dft", "energy_above_hull_meV_per_atom": 34, "magnetic_order": "antiferromagnetic"}, "notes_on_the_results": {"notes": ["The structure's stability wasn't tested in HSE06. In r²SCAN+U a vibration at Γ is imaginary, at 30i cm⁻¹."]}, "run_times": {"this_property": ["HSE06 single point (40 atoms, 6 k-points, spin-polarised): 93 s on 16 vCPUs (Intel Xeon).", "HSE06 DFPT permittivity and Born charges with their ground state (40 atoms, 6 k-points, further k-points of its own for the field's response, spin-polarised): 6.5 min on 32 vCPUs (Intel Xeon).", "Together these used 3.9 vCPU-hours."]}}